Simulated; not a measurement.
{"formula": "LaPdAs", "space_group": "P6_3/mmc", "property": "barrier to an atom's migration", "of": {"atom": "La", "mechanism": "vacancy", "path": "the easiest that leads in all three directions"}, "method": {"name": "r²SCAN in a supercell, on paths from nudged elastic bands in the learned potential PET-MAD", "program": "The DFT code, with UPET 0.3.1 and ASE 3.30 for the paths", "known_error": ""}, "notes": ["The barrier is the least energy, above the lowest form of one isolated vacancy, at which the hops that were found join into one network in three directions. The energy to make the vacancy, its binding to other defects, and zero-point motion are left out.", "The supercell has 54 atoms and repeats every 11.1 Å, with the crystal's lattice held. The vacancy is neutral, since the crystal is a metal.", "The potential's own figures and the size corrections come from structures that the learned potential PET-MAD relaxed and DFT didn't. The potential was trained on r²SCAN.", "Each energy has its own size correction, for the strain between the defect and its periodic copies, which the potential finds in a cell of 324 atoms.", "The search follows a limited number of forms and hops, and can miss a lower path.", "Fixed settings of the search for hops, unless a run says otherwise: BFGS relaxes the defect's forms to 0.015 eV/Å or for 150 steps, whichever comes first. Each hop is first relaxed halfway along, in up to 5 of the roomiest ways past the atoms in between. Only hops that may bear on a barrier, and a few more, get a band, by one of those ways. Another way gets one only if its middle lies below that band's top, so a lower way can be missed. A band starts with 5 to 9 images between its ends, and has springs of 1 eV/Å² and the improved tangent. FIRE moves it to 0.3 eV/Å or for 25 steps, and then, with its top image climbing and looser limits for the others, to 0.04 eV/Å or for 80 steps. A band that passes a resting place is split there. A top image that hasn't settled is then moved on its own, by BFGS. A hop is given up if its ends relax to other places, if over 0.12 eV/Å is left on its top image, or if an atom jumps over 2.2 Å between images. In a larger cell BFGS relaxes each form and saddle to 0.01 eV/Å or for 110 steps, with a saddle kept from moving along its unstable mode, or along its band if none is found. It counts as lost there if its fastest atom's distance to one of its 4 nearest neighbours changes by over 0.3 Å. Any band still running 120 minutes into the search is stopped, and so is any relaxation at 180 minutes.", "Fixed settings of the denser bands in PET-MAD: up to 12 hops that still have no saddle, and may decide the easiest path or the barrier that was asked for, get such bands from two starts, and keep the lower. Those have 7 to 35 images between their ends, whatever number the run has set, and springs of 5 eV/Å². FIRE moves them whole for up to 250 steps, and only then do their top images climb, by BFGS. They are given up 220 minutes into the search, and in this potential the search's other two limits on time are 180 minutes longer than usual.", "Fixed settings of DFT's correction of a hop: it takes up to 10 quasi-Newton steps, which start from the potential's force constants and move no atom over 0.2 Å. They end once the next is predicted to change the energy by under 0.02 eV, or 0.06 after the last that is allowed, and that change is added. A saddle whose first forces reach 0.15 eV/Å (rms) is also tested by a step off it, if any step is left."], "caution": "Some of these results are doubtful; see the notes after them.", "values": {"barrier_in_all_three_directions_eV": 3.43, "hops_calculated_in_DFT": [{"between": "two La sites", "length_Å": 4.0, "direction": "along c", "saddle_above_the_lowest_form_eV": 3.43}], "neighbours_of_the_moving_atom": {"at_the_limiting_saddle": "3 Pd at 2.76 Å and 3 As at 2.82 Å", "nearest_other_atom_there": "Pd at 4.64 Å", "nearest_Pd_there_had_they_not_moved": "2.54 Å", "nearest_Pd_when_it_is_on_its_lattice_site": "6 at 3.24 Å"}, "size_correction_in_the_barrier_eV": -0.09, "by_the_learned_potential_alone": {"barrier_in_all_three_directions_eV": 3.16, "energies_along_the_limiting_hop_without_size_correction_eV": [0.0, 0.33, 1.41, 2.79, 3.25, 2.65, 1.28, 0.31, 0.01], "limiting_hop_bows_by_Å": 0.0}}, "structure": {"cell": {"a": 4.407, "c": 8.007}, "sites": [["La", "2a", 0, 0, 0], ["Pd", "2c", "1/3", "2/3", 0.25], ["As", "2d", "1/3", "2/3", 0.75]], "relaxed_in": "r²SCAN", "starting_structure": "a calculated one from the Materials Project"}, "ground_state": {"method": "r²SCAN", "program": "dft", "energy_above_hull_meV_per_atom": 0, "magnetic_order": "none"}, "notes_on_the_results": {"notes": ["For the vacancy, DFT's energy is that of a structure which the potential relaxed and DFT didn't, since DFT's forces on it were already small. The path also needs 1 other kind of hop, with a lower saddle, which this calculation left to the potential. Only hops between La's own sites were tried, though in an alloy a path through another element's may be lower.", "On the potential's vacancy and saddle, r²SCAN found forces of 0.05 eV/Å (rms). Relaxing the saddle in r²SCAN moved atoms by up to 0.04 Å. That took 1 step for the saddle.", "Of 3 candidate hops, the potential has a finished band for 2. The search dropped 1 of the 3 beforehand, for lying over about 5 eV halfway or for sliding to another resting place. With no correction for the cell's size, it has the limiting hop's top at 3.25 eV. The lowest hop that this calculation left to the potential is one of 4.41 Å along a, with its top at 2.25 eV.", "The easiest path, which crosses the crystal in the ab plane, takes 2.36 eV, by a calculation that rests partly on structures which only the potential relaxed.", "The potential's own barrier is rough, as any over 3 eV is, since a potential learns few cells that are so squeezed.", "In the supercell the potential has 2.25 eV for the saddle that limits its own easiest path, and on the same structures, with no atom moved, a second potential, PET-OMat, has 2.27 eV."]}, "run_times": {"this_property": ["The learned potential PET-MAD, relaxations and nudged elastic bands for a vacancy's hops, then single points of the smaller cell in PET-OMat (53 atoms, at least 2 paths, minima and saddles relaxed again with 323 atoms): 2.1 min on 16 vCPUs (AMD EPYC).", "The learned potential PET-MAD, finite-difference Hessian to precondition DFT's steps, 2 runs (53 atoms): 34 to 62 s each on 4 vCPUs (AMD EPYC).", "r²SCAN single point, 2 runs (53 atoms, 50 k-points): 46 to 65 s each on 16 vCPUs (AMD EPYC).", "r²SCAN single point (53 atoms, 50 k-points): 2.4 min on 16 vCPUs (Intel Xeon).", "Together these used 1.8 vCPU-hours."]}}